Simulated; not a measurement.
{"formula": "LiTb2CuO2Se2", "space_group": "P-4m2", "property": "orbital make-up of the electronic states", "method": {"name": "r²SCAN, with Löwdin's projections of the states", "program": "our DFT code", "known_error": "In our tests on 61 crystals, our DFT code and VASP agreed within 0.05 eV on a centre and 1 point on a share nine times in ten, but another choice of orbitals often changes a share by 10 to 60% of itself, and typically moves a centre by 0.1 eV, or by 0.3 for an early metal's d and 0.7 for a metal's p."}, "notes": ["Our DFT code projects the states on free atoms' orbitals, made orthogonal by Löwdin's method, and our own script averages over energy, so counts and shares are approximate.", "A shell's centre is the mean energy of the middle 80% of its filled states, over all its element's atoms, and its marks are the means around their 10% and 90% points. Its count includes its share of the bonds, so a formally empty shell has one too.", "What a shell has below the lowest energy that is counted, as in the 2s bands of N, O and F, is left out, so its count can be short.", "Energies are from the valence-band top, and states are counted down to −12 eV. A shell may have gaps between its marks, so its centre is a mean and needn't be a level. Weight in a distant band can pull a mark far out, and the centre too.", "The shares of the highest filled and the lowest empty state are means over any states that are degenerate with them. Those within 0.3 eV can differ, since a flatter band nearby can outweigh that state.", "The rest of the states lies in shells that aren't named, such as most elements' outer s, or in no orbital, as between the atoms. At the lowest empty state it is so large that the named shells are a poor description. Most metals' empty p shells aren't projected on, so their neighbours' counts and shares take in part of that weight.", "The d shell of Tb is wide enough to take in part of the neighbours' states, so its weight in the filled states can be too high.", "These states are calculated without spin–orbit coupling, which would split Se 4p.", "The remaining notes are on the crystal's structure and ground state.", "Tb is calculated as trivalent, with its 4f electrons held in the core, so their moment and levels are left out. Its PAW file is pslibrary's, regenerated with an added f projector that was set by agreement with VASP.", "Tb's filled 4f level can really lie above the anions' bands, and narrow the gap greatly.", "r²SCAN puts Cu's and Ag's filled d levels too high, so such a compound's gap is typically 0.6 to 1.1 eV too narrow, and can close."], "structure": {"cell": {"a": 3.9, "c": 8.727}, "sites": [["Li", "1a", 0, 0, 0], ["Tb", "2g", 0, 0.5, 0.3717], ["Cu", "1b", 0.5, 0.5, 0], ["O", "1c", 0.5, 0.5, 0.5], ["O", "1d", 0, 0, 0.5], ["Se", "2g", 0, 0.5, 0.8226]], "relaxed_in": "r²SCAN", "starting_structure": "a calculated one from the Open Quantum Materials Database"}, "values": {"filled_shells": {"Tb 5d": {"electrons_per_atom": 1.3, "centre_eV": -4.14, "lower_mark_eV": -5.2, "upper_mark_eV": -2.1}, "Cu 3d": {"electrons_per_atom": 9.8, "centre_eV": -1.79, "lower_mark_eV": -3.3, "upper_mark_eV": -0.7}, "O 2p": {"electrons_per_atom": 4.8, "centre_eV": -3.84, "lower_mark_eV": -5.1, "upper_mark_eV": -2.6}, "Se 4p": {"electrons_per_atom": 5.0, "centre_eV": -3.0, "lower_mark_eV": -4.9, "upper_mark_eV": -0.8}}, "shares_within_0.3_eV_of_the_valence_band_top_percent": {"Se 4p": 48, "Cu 3d": 44, "Tb 5d": 3, "O 2p": 3, "the rest": 2}, "shares_within_0.3_eV_of_the_conduction_band_bottom_percent": {"Tb 5d": 53, "O 2p": 4, "Cu 3d": 3, "Se 4p": 2, "the rest": 38}, "shares_of_the_highest_filled_state_percent": {"Se 4p": 53, "Cu 3d": 40, "O 2p": 4, "Tb 5d": 2, "the rest": 1}, "shares_of_the_lowest_empty_state_percent": {"Tb 5d": 30, "Cu 3d": 6, "O 2p": 2, "Se 4p": 1, "the rest": 61}}, "ground_state": {"method": "r²SCAN", "program": "our DFT code", "energy_above_hull_meV_per_atom": 4, "magnetic_order_without_4f_moments": "none"}, "run_times": {"this_property": ["Our DFT code, r²SCAN single point with density of states (8 atoms, 147 k-points, 1,372-point k-mesh for the density of states): 32 s on 16 vCPUs (Intel Xeon)."]}}